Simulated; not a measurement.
{"formula": "Ca2AlF8", "space_group": "C2/m", "property": "relaxed structure and formation energy", "method": {"name": "r²SCAN", "program": "dft", "known_error": "On oxides and halides in our tests, it missed measured formation enthalpies by 0.07 eV per atom and volumes by 1% on average. Its competing phases and elements may have used one too. Put on one zero, their energies agreed within 0.13 meV per atom in nine of ten, but about one magnetic run in fifty ended in another state."}, "notes": ["A learned potential took the relaxation's first steps, and DFT finished it. No distortion of lower symmetry was looked for, except any that an order of spins or orbitals brings, so the crystal may be unstable against one.", "The hull is built from a list of measured and predicted phases of these elements, in the same method. Most of those were relaxed by a learned potential and then loosely by DFT, which in a few left the potential's cell as it was.", "A label such as F1 counts that element's sites, in the structure's order.", "The formation energy is relative to fcc Ca, fcc Al and F₂ molecules.", "Our list of phases has no other structure of this formula, so none was compared.", "Where the moments lie on non-metals, the gap in r²SCAN can be far narrower than a hybrid functional's.", "r²SCAN can choose the wrong magnetic order, or give one to a crystal that really has none."], "caution": "Some of these results are doubtful; see the notes after them.", "values": {"formation_energy_eV_per_atom": -3.666, "energy_above_hull_meV_per_atom": 61, "cohesive_energy_eV_per_atom": 5.01, "band_gap_eV": 0.54, "gap_is_direct": false, "least_direct_gap_eV": 0.55, "density_g_per_cm3": 3.11, "volume_Å3_per_atom": 12.58, "magnetic_order": "ferromagnetic", "kind_of_order_is_decided_in_this_method": false, "net_moment_μB_per_formula_unit": 1.0, "dimensions_of_bonding": 3, "is_polar": false, "nearest_neighbours_Å": {"Al–F": 1.79, "Ca–F": 2.26}, "neighbours": {"Ca": "8 F at 2.26 to 2.54 Å [CaF₈ triangular dodecahedron]", "Al": "6 F (4 at 1.79 and 2 at 1.85 Å) [AlF₆ octahedron]", "F1": "1 Al at 1.85 Å and 1 Ca at 2.54 Å", "F2": "3 Ca (1 at 2.26, 1 at 2.31 and 1 at 2.32 Å)", "F3": "1 Al at 1.79 Å and 2 Ca at 2.34 and 2.39 Å"}, "shortest_distances_of_other_pairs_Å": {"Ca–Al": 3.32, "Ca–Ca": 3.51}, "lowest_mixture_of_other_formulas": [{"formula": "CaF2", "space_group": "Fm-3m", "share_of_atoms": 0.545, "formation_energy_eV_per_atom": -4.245, "structure_is_from": "the Materials Project"}, {"formula": "AlF3", "space_group": "R-3c", "share_of_atoms": 0.364, "formation_energy_eV_per_atom": -3.87, "structure_is_from": "the Materials Project"}, {"formula": "F2", "space_group": "C2/c", "share_of_atoms": 0.091, "formation_energy_eV_per_atom": -0.048, "structure_is_from": "the Materials Project"}], "energy_above_that_mixture_meV_per_atom": 61}, "structure": {"cell": {"a": 9.584, "b": 7.031, "c": 4.5, "beta": 114.14}, "sites": [["Ca", "4i", 0.3396, 0, 0.6265], ["Al", "2a", 0, 0, 0], ["F", "4i", 0.0946, 0, 0.7158], ["F", "4i", 0.4028, 0, 0.1799], ["F", "8j", 0.133, 0.1766, 0.2366]], "relaxed_in": "r²SCAN", "before_relaxation": {"source": "a calculated one from the Alexandria database", "space_group": "C2/m", "cell": {"a": 9.521, "b": 7.117, "c": 4.618, "beta": 111.87}, "sites": [["Ca", "4i", 0.3298, 0, 0.6362], ["Al", "2a", 0, 0, 0], ["F", "4i", 0.1242, 0, 0.7854], ["F", "4i", 0.4083, 0, 0.2071], ["F", "8j", 0.1236, 0.1785, 0.2575]]}}, "notes_on_the_results": {"notes": ["The lowest orders that were compared lie within 1 meV per magnetic atom of each other, so in this method the crystal would order only below about 10 K, if at all, unless other pairs of spins couple more strongly.", "Through its 8 F, Ca shares edges with 4 Ca and 1 Al, and corners with 2 Ca and 3 Al. Through its 6 F, Al shares edges with 2 Ca, and corners with 6 Ca.", "The magnetic order is undecided, since the lowest states are too close to rank with confidence.", "The band gap is indirect, from Γ to a point near k = (0.18, 0, 0.2). Both edges of the gap belong to the minority spin. The least direct gap within one spin lies at a point near k = (0.11, 0, 0.22). Here k is in the reciprocal axes of the conventional cell."]}, "run_times": {"relaxation_and_ground_state": ["The learned potential PET-MAD, first guess at the structure, which DFT may not use (11 atoms): 15 s on 4 vCPUs (AMD EPYC).", "r²SCAN single point, 7 runs (11 atoms): from 9 s (147 k-points, light settings) to 23 s (160 k-points, spin-polarised, light settings) on 4 vCPUs (AMD EPYC), summing to 98 s.", "r²SCAN single point, 12 runs (spin-polarised): from 7 s (22 atoms, 72 k-points, light settings) to 22 s (22 atoms, 144 k-points) on 16 vCPUs, summing to 2.2 min.", "r²SCAN relaxation (11 atoms, 288 k-points, spin-polarised, 13 steps): 32 s on 16 vCPUs (AMD EPYC).", "r²SCAN single point (11 atoms, 147 k-points, spin-polarised, light settings): 46 s on 4 vCPUs (AMD EPYC).", "r²SCAN single point with band energies, 2 runs (11 atoms, 288 k-points, spin-polarised): 15 s (bands at 26 k-points) and 20 s (bands at 262 k-points) on 16 vCPUs (AMD EPYC).", "Together these used 63 vCPU-minutes."]}}